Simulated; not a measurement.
{"formula": "Hf2TiNi4As4", "space_group": "Pm", "property": "Bader charges", "method": {"name": "r²SCAN, with Bader's analysis of the density", "program": "our DFT code", "known_error": "In our tests on over 100 crystals, our DFT code's and VASP's mean charges of an element differed by 0.01 e in the median, and by about 0.3 e at most, in perchlorates, where our DFT code's match a calculation with all the electrons."}, "notes": ["Sites are numbered by element in the order of the structure's list, and are given only where an element's atoms differ by 0.05 e or more.", "A Bader charge is not an oxidation state: in a salt it's usually smaller, and in an alloy it also counts how the atoms share the space.", "Our own script averages the atoms' charges, and gives any maximum of the density on a bond between two like atoms of a non-metal or metalloid to those atoms.", "Electrons between the atoms, as in an electride, count as an atom's unless the density has a maximum there.", "The values leave out spin–orbit coupling."], "values": {"mean_charges_e": {"Hf": 1.66, "Ti": 1.42, "Ni": -0.22, "As": -0.96}, "charges_of_unlike_sites_e": {"Hf1": 1.62, "Hf2": 1.7, "Ni1": -0.15, "Ni2": -0.22, "Ni3": -0.25, "Ni4": -0.26, "As1": -0.77, "As2": -0.91, "As3": -1.22, "As4": -0.96}, "mean_basin_volumes_Å3": {"Hf": 13.2, "Ti": 10.2, "Ni": 12.8, "As": 20.1}}, "structure": {"cell": {"a": 6.276, "b": 3.747, "c": 7.155, "beta": 90.2}, "sites": [["Hf", "1a", 0, 0, 0], ["Hf", "1b", 0.0625, 0.5, 0.3786], ["Ti", "1a", 0.5089, 0, 0.8712], ["Ni", "1a", 0.3869, 0, 0.2502], ["Ni", "1a", 0.9101, 0, 0.6284], ["Ni", "1b", 0.1633, 0.5, 0.7482], ["Ni", "1b", 0.6838, 0.5, 0.1272], ["As", "1a", 0.3038, 0, 0.5725], ["As", "1a", 0.7572, 0, 0.3211], ["As", "1b", 0.3055, 0.5, 0.0603], ["As", "1b", 0.774, 0.5, 0.7904]], "relaxed_in": "r²SCAN", "starting_structure": "a calculated one from the Open Quantum Materials Database"}, "ground_state": {"method": "r²SCAN", "program": "our DFT code", "energy_above_hull_meV_per_atom": 0, "magnetic_order": "none"}, "run_times": {"this_property": ["Our DFT code, r²SCAN single point with Bader charges (11 atoms, 512 k-points): 38 s on 16 vCPUs (AMD EPYC)."]}}